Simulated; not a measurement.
{"formula": "C8H6Cl2HgN4", "space_group": "P2/c", "property": "electric field gradients and quadrupole couplings", "method": {"name": "r²SCAN+rVV10", "program": "dft", "known_error": "These runs use's own PAW data, which differ from the ground state's."}, "notes": ["The gradients are for atoms at rest. Vzz is the tensor's principal value of largest size. A coupling is the size of eQVzz/h, for the isotope's tabulated quadrupole moment Q (Stone, IAEA, INDC(NDS)-0833, 2021). A site's number counts its element's sites in the structure's order.", "Spin–orbit coupling is left out, which can move the gradients at and beside Hg. In our tests it moved some heavy elements' by next to nothing, and Bi's in Bi₂Se₃ by over half.", "We haven't compared a gradient at Hg with measurement, so the known error doesn't cover it.", "Our tests had no ²H, and no ¹⁴N in a molecule. Where water or a CH₃, NH₃ or NH₄ group turns, a measured coupling is an average, and can be far smaller.", "The remaining notes are on the crystal's structure and ground state.", "The gap in r²SCAN+rVV10 is typically 20 to 30% too narrow, by our tests."], "caution": "Some of these results are doubtful; see the notes after them.", "values": {"sites": {"Hg": {"Vzz_1e21_V_per_m2": -3.58, "asymmetry": 0.1, "Vzz_axis": "at 33° to its shortest bond (to N)", "isotope": "201Hg", "quadrupole_coupling_size_MHz": 33.5, "highest_NQR_line_MHz": 16.8}, "C1": {"Vzz_1e21_V_per_m2": 3.89, "asymmetry": 0.81}, "C2": {"Vzz_1e21_V_per_m2": 4.03, "asymmetry": 0.51}, "C3": {"Vzz_1e21_V_per_m2": 2.56, "asymmetry": 0.43}, "C4": {"Vzz_1e21_V_per_m2": 4.14, "asymmetry": 0.4}, "N1": {"Vzz_1e21_V_per_m2": -7.17, "asymmetry": 0.32, "isotope": "14N", "quadrupole_coupling_size_MHz": 3.54, "highest_NQR_line_MHz": 2.94}, "N2": {"Vzz_1e21_V_per_m2": -9.6, "asymmetry": 0.36, "isotope": "14N", "quadrupole_coupling_size_MHz": 4.74, "highest_NQR_line_MHz": 3.99}, "H1": {"Vzz_1e21_V_per_m2": 2.56, "asymmetry": 0.09, "isotope": "2H", "quadrupole_coupling_size_MHz": 0.177, "highest_NQR_line_MHz": 0.137}, "H2": {"Vzz_1e21_V_per_m2": 2.53, "asymmetry": 0.07, "isotope": "2H", "quadrupole_coupling_size_MHz": 0.175, "highest_NQR_line_MHz": 0.134}, "H3": {"Vzz_1e21_V_per_m2": 2.51, "asymmetry": 0.08, "isotope": "2H", "quadrupole_coupling_size_MHz": 0.174, "highest_NQR_line_MHz": 0.134}, "Cl": {"Vzz_1e21_V_per_m2": -9.19, "asymmetry": 0.4, "isotope": "35Cl", "quadrupole_coupling_size_MHz": 18.2, "highest_NQR_line_MHz": 9.32}}}, "structure": {"cell": {"a": 10.122, "b": 3.717, "c": 12.96, "beta": 90.19}, "sites": [["Hg", "2e", 0, 0.1091, 0.25], ["C", "4g", 0.241, 0.1007, 0.5801], ["C", "4g", 0.3197, 0.0244, 0.242], ["C", "4g", 0.4446, 0.0948, 0.7136], ["C", "4g", 0.4577, 0.2165, 0.6121], ["N", "4g", 0.2193, 0.0212, 0.1753], ["N", "4g", 0.357, 0.2194, 0.5455], ["H", "4g", 0.1576, 0.1058, 0.5275], ["H", "4g", 0.2993, 0.1266, 0.319], ["H", "4g", 0.4484, 0.3206, 0.9158], ["Cl", "4g", 0.0911, 0.4077, 0.8785]], "relaxed_in": "r²SCAN+rVV10", "starting_structure": "a measured one from the Crystallography Open Database"}, "ground_state": {"method": "r²SCAN+rVV10", "program": "dft", "energy_above_hull_meV_per_atom": 270, "magnetic_order": "none"}, "notes_on_the_results": {"notes": ["Where the asymmetry is near 1, Vzz's sign and axis say little.", "The remaining notes are on the crystal's structure and ground state.", "The crystal's relaxation began in space group P-1 with 42 atoms in the primitive cell, and ended within 0.03 Å of the higher symmetry of space group P2/c."]}, "run_times": {"this_property": ["r²SCAN+rVV10 single point with electric field gradients (42 atoms, 80 k-points): 62 s on 4 vCPUs (Intel Xeon)."]}}